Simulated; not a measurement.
{"film": "amorphous InGaZnO₄ of low density (5.24 g/cm³)", "defect": "an oxygen vacancy", "method": "Plane-wave PAW DFT in VASP 6.6.1, with the potentials In_d, Ga_d_GW, Zn, O and H, at 450 eV, in a periodic amorphous cell of about 72 metal atoms, made self-consistent at the one k-point (¼, ¼, ¼). Each run begins with a rough one in PBEsol, which in a charged cell gives a BRMIX warning, as it starts from neutral atoms. Every run is a single point at a structure that r²SCAN relaxed in our DFT code, in a cell that a learned potential had quenched. A defect's structure is a minimum from a search about one site. It needn't be the lowest there, nor its charge the stable one. The cell has one defect for about 100 O, and a uniform background cancels any charge. Its O are matched to the perfect film's by the least movement, which also names any vacant site, and a distance from the defect is from the nearest of that site and its H. r²SCAN and LAK are meta-GGAs, and HSE06 is a screened hybrid. A quadrupole coupling, as NMR sees it, is C_Q = eQV_zz/h, where V_zz is the largest principal value in size of the electric field gradient at the nucleus, with the atoms at rest and no spin. η is that tensor's asymmetry, from 0 to 1, and near 1 the sign of C_Q means little. Q is 2.85783 for ²H, −25.58 for ¹⁷O, 772 for ¹¹⁵In, 107 for ⁷¹Ga and 122 for ⁶⁷Zn, in mb (Pyykkö, Mol. Phys. 116, 1328, 2018), the last good to 8%. The cores are frozen, so their polarisation is left out. The atoms described are any H, any hydroxyl's O, the nearest metal to any H on metal and, where electrons are trapped, the nearby metal or pair of metals whose spheres gain most s electrons in r²SCAN. Beside an H, those must also match the metals that hold the electrons in our DFT code. If that leaves no O or no metal, the most changed one is added, which is that within 4 Å whose 1s level the defect moves most, up or down. In, Ga and Zn count as bonded to O within 2.65, 2.35 and 2.5 Å, and to H within 2.45, 2.2 and 2.25, and H to O within 1.3.", "film's_making": "The film is modelled by 8 cubic, periodic and stoichiometric cells of 168 atoms, with no surface and no hydrogen of their own. A learned potential cooled each from a melt, at 10 K/ps from 1,900 to 700 K, in a swollen box that it then released, which left it less dense, with wider voids. r²SCAN relaxed the cells to zero pressure, though a cube keeps a shear stress of about 1 GPa, and aged them: it put a vacancy (neutral, and +2) or a proton at each O, or a hydride beside each metal atom, relaxed, undid that and relaxed again, and kept any form that was over 0.04 eV lower with no O–O or metal–metal bond. A wider search can still find lower ones. A sputtered or ALD film isn't made so, and its structure may differ.", "known_errors": "Against PySCF's r²SCAN with all electrons in 11 small molecules, the gradients at In, Ga and Zn were on average 10 to 12% too small with the usual potentials, and 2 to 4% with semicore ones, which free the next s and p shells. With either they were about 4% too small at O, and 3% too large at H. In four cells of amorphous InGaZnO₄, semicore potentials raised In's by 10%, Ga's by 9% and Zn's by 4%. No value here is corrected for that. In five defects' cells with the usual potentials, a cutoff of 600 eV or four k-points moved an element's in r²SCAN by under 1% on average. No larger cell was tried, and no second code has repeated a film.", "lab_check": "Against seven measured couplings of Zn, Ga and O in crystalline oxides and hydroxides, r²SCAN's median miss was 20%, which misses our bar of 15%, LAK's 20% and HSE06's 18%. r²SCAN's were 20 to 26% too small at three Ga, 43% at the one Zn, and up to 17% too large at three O. With semicore potentials, which we tried afterwards, its median miss was 18%. We found none at In or H, or in a film.", "series": "Quadrupole couplings: oxygen vacancies in amorphous InGaZnO₄ of low density (5.24 g/cm³)", "cell": {"name": "cell 7, site 142", "atoms_with_no_defect": "In24 Ga24 Zn24 O96", "side_Å": 13.43, "film's_density_g/cm³": 5.24}, "charge": "0", "metals_about_the_vacant_site_in_the_perfect_film": "Ga2Zn2", "atoms_within_4_Å_of_the_defect_or_described_below,_by_their_numbers_in_this_cell,_xyz_in_Å": "the vacant site: 0.00 0.00 0.00; Ga 41: 0.52 -0.81 1.15; Ga 37: 1.17 0.73 -0.82; Zn 59: -0.84 2.27 0.67; O 166: 0.45 2.47 -0.65; O 129: 0.41 0.09 2.79; O 86: -0.70 -2.19 1.67; O 106: -2.51 1.50 0.19; O 163: 1.16 0.40 -2.69; O 78: 1.98 -2.00 1.16; O 91: 3.02 0.49 -0.55; Zn 58: -2.24 -1.14 -2.11; O 136: -1.96 0.64 -2.65; O 138: -2.73 -2.07 -0.61; Zn 64: 3.34 -1.46 -0.11; Ga 44: -2.85 1.81 -1.58; O 92: -2.38 -0.05 3.02; O 156: 2.71 -2.03 -1.92; O 141: -1.51 2.79 2.39; Ga 43: -1.75 -1.77 3.12", "nuclei": [{"nucleus": "¹⁷O of atom 106", "is": "the most changed O within 4 Å", "neighbours_(and_how_many_O_each_metal_has)": "Ga at 1.83 Å (4 O), Zn at 1.90 Å (3 O), In at 2.08 Å (6 O)", "from_the_defect_Å": 2.93, "in_the_perfect_film": "Ga at 1.88 Å (4 O), Zn at 1.95 Å (4 O), In at 2.13 Å (6 O), Zn at 2.16 Å (4 O)", "moved_from_there_Å": 0.17, "in_the_perfect_film_in_r²SCAN": {"C_Q_MHz": 2.39, "η": 0.7}, "C_Q_MHz": {"r²SCAN": 4.06, "LAK": 3.72, "HSE06": 4.21}, "η": {"r²SCAN": 0.55, "LAK": 0.55, "HSE06": 0.58}}, {"nucleus": "⁷¹Ga of atom 41", "is": "a metal with a share of the trapped electrons", "neighbours": "O at 1.87, 1.88 and 1.92 Å; nearest metal Ga at 2.57 Å", "from_the_defect_Å": 1.5, "in_the_perfect_film": "O at 1.82, 1.82, 1.85 and 1.86 Å; nearest metal Ga at 3.09 Å", "moved_from_there_Å": 0.39, "s_electrons_gained_in_r²SCAN": 0.08, "in_the_perfect_film_in_r²SCAN": {"C_Q_MHz": -13.8, "η": 0.64}, "C_Q_MHz": {"r²SCAN": 20.8, "LAK": 21.4, "HSE06": 21.6}, "η": {"r²SCAN": 0.67, "LAK": 0.73, "HSE06": 0.7}}, {"nucleus": "⁷¹Ga of atom 37", "is": "a metal with a share of the trapped electrons", "neighbours": "O at 1.88, 1.89 and 1.90 Å; nearest metal Ga at 2.57 Å", "from_the_defect_Å": 1.6, "in_the_perfect_film": "O at 1.83, 1.85, 1.85 and 1.90 Å; nearest metal Zn at 2.85 Å", "moved_from_there_Å": 0.34, "s_electrons_gained_in_r²SCAN": 0.07, "in_the_perfect_film_in_r²SCAN": {"C_Q_MHz": -16.1, "η": 0.86}, "C_Q_MHz": {"r²SCAN": 15.6, "LAK": 15.9, "HSE06": 16.3}, "η": {"r²SCAN": 0.25, "LAK": 0.33, "HSE06": 0.27}}], "other_atoms_within_4_Å": {"columns": "the atom (and its neighbours), its distance from the defect in Å, C_Q in MHz in the perfect film in r²SCAN, the same here in r²SCAN, LAK and HSE06, and η here in r²SCAN", "rows": ["Zn 59 (3 O, was 4 O) 2.51 36.3 53.7 54.1 54.2 0.45", "O 166 (InGaZn) 2.59 5.13 5.42 5.03 5.57 0.46", "O 129 (In2Ga) 2.82 4.45 4.63 4.24 4.83 0.54", "O 86 (InGa2) 2.84 4.81 4.79 4.49 5.01 0.43", "O 163 (Ga2Zn) 2.96 5.19 5.25 4.88 5.47 0.57", "O 78 (InGaZn) 3.04 4.84 -4.42 -4.18 -4.62 0.88", "O 91 (InGaZn) 3.11 -5.37 -5.66 -5.27 -5.90 0.77", "Zn 58 (4 O) 3.29 27.9 41.3 41.9 42.2 0.87", "O 136 (GaZn2) 3.36 3.59 -3.34 -3.14 -3.51 0.90", "O 138 (InGaZn) 3.48 5.17 4.89 4.51 5.13 0.25", "Zn 64 (5 O) 3.65 9.4 8.6 8.7 8.5 0.21", "Ga 44 (4 O) 3.73 -12.4 -11.4 -11.4 -11.9 0.44", "O 92 (InGa2) 3.85 4.77 4.88 4.55 5.08 0.27", "O 156 (InGaZn) 3.89 4.33 4.08 3.68 4.34 0.32", "O 141 (In2GaZn) 3.97 2.39 2.98 2.73 3.06 0.46", "Ga 43 (4 O) 4.00 20.0 21.8 21.9 22.4 0.64"]}, "run_times": ["r²SCAN ground state, with core levels and field gradients, in VASP, 2 runs (167 to 168 atoms): 525 to 939 s each on 16 vCPUs (AMD EPYC).", "LAK ground state, with core levels and field gradients, in VASP (167 atoms): 1,042 s on 16 vCPUs (Intel Xeon).", "HSE06 ground state, with core levels and field gradients, in VASP (167 atoms): 2,989 s on 16 vCPUs (Intel Xeon)."]}